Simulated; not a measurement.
{"formula": "TiTa2Te6", "space_group": "C2/m", "property": "relaxed structure and formation energy", "method": {"name": "r²SCAN+rVV10", "program": "dft", "known_error": "On layered crystals in our tests, it missed measured formation enthalpies by 0.08 eV per atom and volumes by 1.9% on average. Its competing phases and elements may have used any of our builds. Put on one zero, their energies agreed within 0.13 meV per atom in nine of ten, but about one magnetic run in fifty ended in another state."}, "notes": ["A learned potential took the relaxation's first steps, and DFT finished it. No distortion of lower symmetry was looked for, except any that an order of spins or orbitals brings, so the crystal may be unstable against one.", "The values with spin–orbit coupling rest on a further run, with no atom moved and the spins started along c. All the others leave it out.", "The hull is built from a list of measured and predicted phases of these elements, in the same method. Most of those were relaxed by a learned potential and then loosely by DFT, which in a few left the potential's cell as it was.", "In our tests the cohesive energies of 22 transition metals missed by 0.4 eV per atom on average, and a compound carries its elements' errors in proportion.", "The states at the Fermi level are averaged over about 0.1 eV.", "A label such as Te1 counts that element's sites, in the structure's order.", "The formation energy is relative to ω-Ti (lower in r²SCAN+rVV10 than its usual form), bcc Ta and trigonal Te.", "Our list of phases has no other structure of this formula, so none was compared."], "caution": "Some of these results are doubtful; see the notes after them.", "values": {"formation_energy_eV_per_atom": -0.532, "energy_above_hull_meV_per_atom": 30, "cohesive_energy_eV_per_atom": 4.6, "band_gap_eV": 0.0, "states_at_fermi_level_per_eV_per_atom": 0.61, "unenhanced_sommerfeld_coefficient_mJ_per_K2_per_mol_of_atoms": 1.43, "density_g_per_cm3": 7.81, "volume_Å3_per_atom": 27.75, "magnetic_order": "antiferromagnetic", "kind_of_order_is_decided_in_this_method": false, "net_moment_μB_per_formula_unit": 0.0, "formation_energy_with_spin_orbit_eV_per_atom": -0.529, "band_gap_with_spin_orbit_eV": 0.0, "states_at_fermi_level_with_spin_orbit_per_eV_per_atom": 0.61, "dimensions_of_bonding": 2, "is_polar": false, "nearest_neighbours_Å": {"Ti–Te": 2.75, "Ta–Te": 2.76}, "neighbours": {"Ti": "6 Te (4 at 2.75 and 2 at 2.77 Å) [TiTe₆ octahedron, angles 85 to 95°]", "Ta": "6 Te at 2.76 to 2.83 Å and 2 Ta at 3.51 Å [TaTe₆ octahedron, angles 82 to 102°]", "Te1": "3 Ta (1 at 2.76 and 2 at 2.79 Å)", "Te2": "1 Ti at 2.77 Å and 2 Ta at 2.80 Å", "Te3": "2 Ti at 2.75 Å and 1 Ta at 2.83 Å"}, "shortest_distances_of_other_pairs_Å": {"Ti–Ti": 3.71, "Ti–Ta": 3.82}, "lowest_mixture_of_other_formulas": [{"formula": "TaTe2", "space_group": "C2/m", "share_of_atoms": 0.667, "formation_energy_eV_per_atom": -0.428, "structure_is_from": "the Materials Project"}, {"formula": "TiTe2", "space_group": "P-3m1", "share_of_atoms": 0.333, "formation_energy_eV_per_atom": -0.83, "structure_is_from": "the Materials Project"}], "energy_above_that_mixture_meV_per_atom": 30}, "structure": {"cell": {"a": 17.566, "b": 3.709, "c": 8.203, "beta": 110.83}, "sites": [["Ti", "2a", 0, 0, 0], ["Ta", "4i", 0.3271, 0, 0.6538], ["Te", "4i", 0.1617, 0, 0.5902], ["Te", "4i", 0.1676, 0, 0.086], ["Te", "4i", 0.4989, 0, 0.7512]], "relaxed_in": "r²SCAN+rVV10", "before_relaxation": {"source": "a calculated one from the Alexandria database", "space_group": "C2/m", "cell": {"a": 18.089, "b": 3.699, "c": 8.448, "beta": 112.93}, "sites": [["Ti", "2a", 0, 0, 0], ["Ta", "4i", 0.3287, 0, 0.6567], ["Te", "4i", 0.1643, 0, 0.5867], ["Te", "4i", 0.1652, 0, 0.0871], ["Te", "4i", 0.4978, 0, 0.7543]]}}, "notes_on_the_results": {"notes": ["Through its 6 Te, Ti shares edges with 2 Ti and 4 Ta. Through its 6 Te, Ta shares edges with 2 Ti and 4 Ta.", "The strongest bonds, judged by their lengths, form layers, and the shortest contact between those is Te–Te at 4.01 Å.", "The magnetic order is undecided, since the lowest states are too close to rank with confidence. DFT often gives a metal weak moments that the real one lacks, so this one's may not be real."]}, "run_times": {"relaxation_and_ground_state": ["The learned potential PET-MAD, first guess at the structure, which DFT may not use (9 atoms): 11 s on 4 vCPUs (Intel Xeon).", "r²SCAN+rVV10 single point, 2 runs (9 atoms): 11 s (160 k-points, light settings) and 17 s (36 k-points, spin-polarised) on 4 vCPUs (AMD EPYC).", "r²SCAN+rVV10 single point, 16 runs (spin-polarised, light settings): from 11 s (9 atoms, 160 k-points) to 61 s (18 atoms, 80 k-points) on 16 vCPUs (AMD EPYC), summing to 8.0 min.", "r²SCAN+rVV10 relaxation, 9 runs: from 26 s (9 atoms, 450 k-points, 5 steps) to 2.0 min (9 atoms, 450 k-points, spin-polarised, 10 steps) on 16 vCPUs (AMD EPYC), summing to 11 min.", "r²SCAN+rVV10 single point with band energies (18 atoms, 225 k-points, bands at 125 k-points, spin-polarised): 1.9 min on 16 vCPUs (AMD EPYC).", "r²SCAN+rVV10 single point with density of states, 2 runs (18 atoms, 48 k-points, 384-point k-mesh for the density of states, spin-polarised): 47 to 57 s each on 16 vCPUs (AMD EPYC).", "r²SCAN+rVV10+SOC single point with density of states (18 atoms, 48 k-points, 384-point k-mesh for the density of states): 2.9 min on 16 vCPUs (AMD EPYC).", "Together these used 6.9 vCPU-hours."]}}